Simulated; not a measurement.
{"step": "CH3CO* → CH3C* + O*", "covered_by": "CH3C*, 6 in the cell, or 6.0 a nm²", "face": "Rh(111)", "about": "Part of a network of reactions for the thermal atomic layer deposition of Rh on itself. The slab was cut from the crystal at rev-vdW-DF2's lattice (a = 3.811 Å), and is 6.6 Å thick, with its lowest 50% of atoms held. In rev-vdW-DF2's tests of this slab with Cl, CO and an adatom, a finer k-mesh than the energies' moved an energy of adsorption by up to 0.01 eV (0.6%), a wider cell (where the site was the same) by 0.04 eV (2.1%), and more held layers by 0.06 eV (3.0%), where the percentages are of those energies' mean size. The clean slab has no moment in rev-vdW-DF2, but r²SCAN+rVV10 has a magnetic state that is 3 meV an atom lower, which isn't used.", "method": "Plane-wave PAW DFT in our DFT code. rev-vdW-DF2 made the structures and vibrations, from starts that learned potentials proposed, and r²SCAN+rVV10, optB88-vdW and RPBE are single points on those structures. optB88-vdW is close kin to rev-vdW-DF2, so their agreement shows little. RPBE has no dispersion, so it binds large fragments too weakly, to the slab and to each other. A star marks what is adsorbed. Energies are electronic, with no zero-point energy unless they say so. PET-MAD ran with D3 dispersion. The slab is Rh64, with its lowest 32 atoms held, in a cell of 1.01 nm² by 22.5 Å, with a dipole correction. Its k-mesh is 2×2 shifted for structures and 3×3 shifted for energies, which are extrapolated from a Gaussian smearing of 0.2 eV. Each energy had a search for lower electronic states. rev-vdW-DF2's also tested for a magnet, and the other methods have spin only where it found one. In a bond or a structure the slab's atoms are marked (s) and the layer's (l), and z is from the slab's highest atom under the layer alone. Atoms count as bonded within 1.22 times the sum of their covalent radii plus 0.1 Å, and hollows of different stacking aren't told apart. Wavenumbers are with the slab held still, so by the reduced mass the stretch of a bond to one of its atoms is too low, by up to about half where that atom is much the lighter. The layer is held still too, so the stretch of a heavy atom's bond to one of its light atoms can be several times too low. The layer's copies are spectators, and whatever the equation names is added to them. Every structure has that same count, which stay whole on the slab but are arranged anew, and its energy is taken against the layer alone, as its own search arranged it, which needn't be the lowest way. What is added can squeeze the spectators into the rest of a small cell, which can cost more than on a wide face at this coverage. Only a metal atom that is added, bare or in a complex, may bond to spectators, and not if one of its ligands is their like. Any other bond to one counts as another species, and so as another step. Whether such a layer would form, or last at a process's temperature, isn't tested here. Each reactant and product is at its lowest found, in a cell of its own with the whole layer.", "the_layer_alone_in_rev-vdW-DF2": {"copies_by_their_bonds": {"C to 3 Rh": 6}}, "search": "The learned potential PET-MAD began 18 scans and 40 guesses with the bonds half made, tried tops in 112 further arrangements of the spectators, and refined the lowest. DFT tried 3 of its lowest paths, and a lower one may exist. Moves between sites, of the spectators too, are taken to be faster than the step.", "known_errors": ["Against 15 barriers of small molecules on Ru, Rh, Ir and NiAl, derived from measurements (three are those of functionals that match molecular beams, one of them RPBE), the mean absolute error was 0.41 eV (46% of the mean size) in rev-vdW-DF2, 0.50 (55%) in r²SCAN+rVV10, 0.35 (39%) in optB88-vdW and 0.16 (18%) in RPBE. On average rev-vdW-DF2 put the 7 from the gas 0.56 eV (77%) too low, the 5 splittings on the surface 0.29 eV (31%) too low and the 3 recombinations 0.28 eV (22%) too high. In rev-vdW-DF2, 29 differences between them of over 0.2 eV (0.87 on average) were 58% off, and 86% had the right sign. So rev-vdW-DF2 missed our pass mark (0.2 eV and 25%, with differences under 50% off and 85% right in sign). RPBE met it. Trends between faces are barely tested. No measured case had a halogen, a precursor or a large ligand, or was on Mo or a silicide.", "That check is of clean faces. Among spectators only two values were checked, water's binding among O on Ru and CO's barrier to burning among O on Rh (with 0.44 of a layer, against the measured 0.5), and the mean absolute error was 0.18 eV (20% of the mean size) in rev-vdW-DF2, 0.33 (37%) in r²SCAN+rVV10, 0.18 (21%) in optB88-vdW and 0.27 (30%) in RPBE. These are too few for a pass.", "A lower arrangement may exist. A fragment that is no step's reactant has seldom had such a start.", "Of 161 random states and tops on covered faces, a search twice as long from another seed found one lower by over 0.1 eV for 29 (18%), by 1.12 eV at most, and only a higher one for 25. It found one for 1 of the 2 that had none.", "In 14 random cases with no spin in the narrower cells, VASP's r²SCAN+rVV10 gave the saddles' heights over their two ends within 0.008 eV of this program's on average (1.0% of their mean size), and 0.04 eV at worst."], "outcome": "The top is a saddle that was converged on DFT's forces, with a negative curvature along its mode. DFT relaxations from its two sides gave the structures before and after it. Those could stop at 0.05 eV/Å, so either may be a shelf and no true minimum.", "top_above_the_reactants_eV": {"covered": {"rev-vdW-DF2": 1.68, "r²SCAN+rVV10": 1.76, "optB88-vdW": 1.77, "RPBE": 1.91, "range": "0.23 eV, 13% of their mean size (0.09 eV without RPBE)"}, "clean": {"rev-vdW-DF2": 1.3, "r²SCAN+rVV10": 1.33, "optB88-vdW": 1.36, "RPBE": 1.49}}, "top_above_the_products_eV": {"covered": {"rev-vdW-DF2": 1.67, "r²SCAN+rVV10": 1.79, "optB88-vdW": 1.66, "RPBE": 1.75, "range": "0.13 eV, 8% of their mean size (0.13 eV without RPBE)"}, "clean": {"rev-vdW-DF2": 1.68, "r²SCAN+rVV10": 1.79, "optB88-vdW": 1.67, "RPBE": 1.67}}, "reaction_energy_eV": {"covered": {"rev-vdW-DF2": 0.02, "r²SCAN+rVV10": -0.04, "optB88-vdW": 0.1, "RPBE": 0.16, "range": "0.20 eV, of values near zero (0.14 eV without RPBE)", "signs": "differ"}, "clean": {"rev-vdW-DF2": -0.38, "r²SCAN+rVV10": -0.46, "optB88-vdW": -0.31, "RPBE": -0.18}}, "rise_of_the_top_from_the_clean_face_eV": {"rev-vdW-DF2": 0.63, "r²SCAN+rVV10": 0.66, "optB88-vdW": 0.62, "RPBE": 1.08, "range": "0.46 eV, 62% of their mean size (0.04 eV without RPBE)", "signs": "agree"}, "rates": {"about": "By transition-state theory, at kT/h over the highest in free energy of the top and the two sides, with no tunnelling, diffusion or count of equivalent paths. Where two fragments meet, a constant is per site, and is to be multiplied by both coverages. The adsorbate's atoms vibrate harmonically on a rigid slab, with imaginary modes and those under 50 cm⁻¹ raised to that, which understates the entropy of what is loosely bound. They leave out the layer's own vibrations and the entropy of its arrangements.", "°C": [200, 300, 400], "forward": {"rev-vdW-DF2_zero_point_change_to_the_top_eV": -0.06, "rev-vdW-DF2_prefactor_over_the_top_at_300_°C_per_s": "2.4e+12", "log10_rate_constant_per_s": {"rev-vdW-DF2": [-5.0, -1.9, 0.3], "r²SCAN+rVV10": [-5.7, -2.5, -0.3], "optB88-vdW": [-5.8, -2.6, -0.4], "RPBE": [-7.4, -3.9, -1.4], "range": [2.4, 2.0, 1.7], "range_without_RPBE": [0.8, 0.7, 0.7]}}, "backward": {"rev-vdW-DF2_zero_point_change_to_the_top_eV": -0.02, "rev-vdW-DF2_prefactor_over_the_top_at_300_°C_per_s": "1.2e+13", "log10_rate_constant_per_s": {"rev-vdW-DF2": [-4.5, -1.4, 0.8], "r²SCAN+rVV10": [-5.8, -2.5, -0.2], "optB88-vdW": [-4.5, -1.4, 0.8], "RPBE": [-5.4, -2.1, 0.2], "range": [1.3, 1.1, 1.0], "range_without_RPBE": [1.3, 1.1, 1.0]}}}, "in_rev-vdW-DF2": {"apart": {"CH3CO*": "C to 1 Rh; O to 1 Rh", "CH3C*": "C to 3 Rh", "O*": "O to 3 Rh"}, "along_the_path": {"before": {"eV_against_the_top_on_the_structures_mesh": -1.4, "parting_C5–O6_Å": 1.29, "bonded": "C to 2 Rh; O to 1 Rh"}, "top": {"eV_against_the_top_on_the_structures_mesh": 0.0, "parting_C5–O6_Å": 1.88, "bonded": "C to 3 Rh; O to 2 Rh"}, "after": {"eV_against_the_top_on_the_structures_mesh": -1.28, "parting_C5–O6_Å": 2.8, "bonded": "C to 3 Rh; O to 3 Rh"}}, "at_the_top": {"bonds_to_the_slab_Å": {"C5–Rh(s)": [1.96, 2.0, 2.29], "O6–Rh(s)": [2.04, 2.04]}, "own_bonds_Å": {"C1–H2": 1.1, "C1–H3": 1.1, "C1–H4": 1.1, "C1–C5": 1.49}, "bader_charge_e": -0.77, "bader_charges_e": {"C1": 0.05, "H2": 0.03, "H3": 0.01, "H4": 0.03, "C5": -0.15, "O6": -0.74}, "work_function_eV": {"the_layer_alone": 3.76, "with_it": 3.67}, "wavenumbers_cm-1": "519i 120 155 196 266 332 428 478 505 942 972 1112 1315 1394 1400 2932 2991 3011", "to_the_nearest_spectators_Å": ["H3–H(l) 1.98", "H2–H(l) 2.20", "O6–H(l) 2.49"], "structure_Å": "C1 0.00 0.00 2.72; H2 -1.01 -0.39 2.92; H3 0.72 -0.81 2.91; H4 0.21 0.83 3.42; C5 0.10 0.44 1.30; O6 -0.73 2.12 1.49; Rh(s) 1.46 0.93 -0.03; Rh(s) 0.07 -1.36 -0.11; Rh(s) -1.24 0.95 -0.10; Rh(s) 0.07 3.30 0.03; H(l) 1.69 -2.54 3.01; H(l) -3.19 -0.19 3.14; H(l) -2.73 2.21 2.98"}}, "run_times": ["a search for a fragment's layers with the learned potential PET-MAD (124 atoms): 2,012 s on 16 vCPUs (AMD EPYC).", "anneals by molecular dynamics, and relaxations with a learned potential, and not DFT (94 atoms): 91 s on one shared H100.", "relaxations with a learned potential, and not DFT (94 atoms): 1 s on one shared H100.", "rev-vdW-DF2 relaxation of a slab in our DFT code, 5 runs (94 atoms): 40 to 111 s each on 16 vCPUs (AMD EPYC, Intel Xeon).", "rev-vdW-DF2 single point on a slab in our DFT code, with a search for lower electronic states, 3 runs (94 to 100 atoms): 53 to 300 s each on 16 vCPUs (AMD EPYC).", "a search for a fragment's poses with the learned potential PET-MAD (70 atoms): 199 s on 16 vCPUs (AMD EPYC).", "a search for a step's saddles with the learned potential PET-MAD, 2 runs (70 to 100 atoms): 277 to 1,638 s each on 16 vCPUs (AMD EPYC).", "a search for a fragment's poses among spectators with the learned potential PET-MAD (100 atoms): 302 s on 16 vCPUs (AMD EPYC).", "rev-vdW-DF2 search for a saddle and its ends in our DFT code, with the learned potential PET-MAD choosing the steps (100 atoms): 1,198 s on 16 vCPUs (Intel Xeon).", "r²SCAN+rVV10 single point on a slab in our DFT code, with a search for lower electronic states, 2 runs (94 to 100 atoms): 163 to 496 s each on 16 vCPUs (AMD EPYC, Intel Xeon).", "optB88-vdW single point on a slab in our DFT code, with a search for lower electronic states, 2 runs (94 to 100 atoms): 43 to 71 s each on 16 vCPUs (AMD EPYC, Intel Xeon).", "RPBE single point on a slab in our DFT code, with a search for lower electronic states, 2 runs (94 to 100 atoms): 45 to 62 s each on 16 vCPUs (AMD EPYC).", "rev-vdW-DF2 force constants of an adsorbate by finite differences in our DFT code (100 atoms): 464 s on 16 vCPUs (AMD EPYC)."]}